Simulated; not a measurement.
{"material": "LaPd₅ on InP(001)", "family": "metallic compounds on III–V and II–VI semiconductors", "design": {"semiconductor": "InP", "face": "(001)", "contact": "LaPd5"}, "name": "LaPd₅ on InP(001)", "semiconductor": "InP", "semiconductor_face": "(001)", "contact": "LaPd5", "contact_structure": "relaxed from COD 1522597", "contact_space_group": "P6/mmm", "spin": "none, so any magnetic order is left out", "terminating_element": null, "segregated_element": null, "method": "Periodic cells of alternating semiconductor and contact, each with two interfaces and its own orientation of the contact, which takes the strain. The learned potential PET-MAD chose each cell's endings and arrangement. Our DFT code then relaxed all but the semiconductor's middle in r²SCAN (PAW, 480 eV). A barrier joins r²SCAN's Fermi level to the bulk's HSE06 band edges through the electrostatic potential in that middle, with spin–orbit coupling in the valence edge. It and the interface energy are means of the cell's two interfaces. The interface energy is against the bulk semiconductor and the strained contact, whose strain energy is the learned potential's, at the chemical potentials given, which are in the middle of any range that is left free, and against the pure element for any added atoms. That with no reservoir has each cell at the potentials that favour it least, of those that the two crystals allow. A relaxation has settled once its forces are under 0.12 eV/Å and the next step promises under 0.03 eV, or once they are under 0.35 eV/Å and two steps have gained under 0.03 eV.", "check_against_measurements": {"summary": "This method failed its comparison with measurements on such contacts. Against 47 published barriers of cleanly laid contacts on III–V crystals, nearly all pure metals and two on an antimony-covered face, it was 0.30 eV off (root mean square), and 0.19 eV too low on average. The difference between two contacts on one crystal was 0.22 eV off, which is worse than the 0.17 eV of predicting none, though the difference between two semiconductors under one metal did beat that. These compounds, the ordered alloys and interface energies are unchecked. So these values are this method's, and aren't known to be a real contact's.", "properties": {}}, "notes": ["every interface is clean and at 0 K; the search lets the outer 3 to 4 Å of each crystal mix, which for a reactive metal can take up most or all of the contact, as that may be only 11 Å thick", "the search is short and can miss the lowest arrangement, and the barriers have no image lowering or band bending", "the k-mesh is shifted to leave out the zone's centre, so states at a band's very edge aren't sampled; a negative barrier means that the Fermi level lies in the band, and its size is rough", "VASP supplied the band edges' small steps from the k-mesh to the true extrema, and the spin–orbit shift"], "caution": "Some of these results are doubtful; see the notes after them.", "electron_barrier_eV": 0.26, "hole_barrier_eV": 1.08, "hse06_band_gap_eV": 1.34, "interface_energy_J_per_m2": -0.44, "interface_energy_with_no_reservoir_J_per_m2": 0.0, "values_are": "means over the cells", "cells_without_a_result": 0, "barrier_standard_error_eV": 0.14, "barrier_standard_error_is": "from the 0.14 eV by which such a contact's cells usually scatter", "chemical_potentials_against_the_elements_eV": {"In": -0.38, "P": -0.38, "La": -1.82, "Pd": -0.36}, "cells": [{"contact_face": "(11-20)", "contact_strains_percent": [4.4, 0.9], "area_angstrom2": 87.1, "formula": "In41La12P46Pd52", "electron_barrier_eV": 0.26, "hole_barrier_eV": 1.08, "interface_energy_J_per_m2": -0.44, "rough_electron_barriers_at_the_semiconductors_upper_and_lower_faces_from_the_field_in_its_middle_eV": [0.15, 0.37], "k_mesh": [4, 4, 1], "largest_force_eV_per_angstrom": 0.101, "relaxation_settled": true, "thickest_mixed_layer_angstrom": 5.1, "contact_atoms": 64, "contact_atoms_over_3.6_angstrom_from_the_semiconductors": 24, "structure_from_the_learned_potential": {"lattice_angstrom": [[4.174, 8.349, 0.0], [-8.349, 4.174, 0.0], [2.499, -4.98, 38.334]], "species": ["La", "La", "Pd", "Pd", "Pd", "Pd", "Pd", "Pd", "P", "Pd", "Pd", "Pd", "P", "Pd", "La", "La", "In", "Pd", "P", "Pd", "P", "Pd", "Pd", "P", "P", "In", "In", "In", "In", "In", "P", "P", "P", "P", "P", "In", "In", "In", "In", "In", "P", "P", "P", "P", "P", "In", "In", "In", "In", "In", "P", "P", "P", "P", "P", "In", "In", "In", "In", "In", "P", "P", "P", "P", "P", "In", "In", "In", "In", "In", "P", "P", "P", "P", "P", "In", "In", "In", "In", "In", "P", "P", "P", "P", "P", "In", "In", "In", "In", "In", "P", "P", "P", "P", "P", "In", "In", "La", "In", "Pd", "In", "Pd", "Pd", "Pd", "Pd", "In", "P", "La", "P", "P", "Pd", "Pd", "Pd", "Pd", "P", "Pd", "Pd", "Pd", "Pd", "Pd", "La", "La", "P", "Pd", "Pd", "Pd", "Pd", "Pd", "Pd", "Pd", "Pd", "La", "La", "Pd", "Pd", "Pd", "Pd", "Pd", "Pd", "Pd", "Pd", "Pd", "Pd", "La", "La", "Pd", "Pd", "Pd", "Pd", "Pd", "Pd"], "cartesian_positions_angstrom": [[-3.064, 10.558, -15.944], [-5.096, 6.06, -15.89], [-2.357, 4.675, -15.81], [2.45, 7.535, -15.777], [0.333, 3.25, -15.716], [-0.393, 8.893, -15.609], [-2.11, 1.931, -15.629], [0.098, 6.088, -15.549], [1.797, 4.694, -14.642], [0.083, 0.893, -14.34], [-4.281, 2.991, -14.222], [-2.082, 7.042, -14.221], [-6.239, 4.192, -13.595], [-4.609, 9.098, -13.262], [1.443, 8.552, -13.221], [-1.387, 3.994, -13.224], [-1.858, 9.473, -13.023], [-6.391, 6.856, -13.058], [-3.983, 6.927, -12.986], [1.142, 5.671, -12.668], [-0.784, 6.852, -12.159], [-3.781, 11.535, -12.235], [-4.503, 4.928, -12.056], [-0.054, 1.475, -11.902], [-4.059, 2.563, -11.709], [2.702, 6.226, -10.579], [-2.561, 6.215, -10.417], [-6.3, 6.186, -10.322], [-2.214, 10.568, -10.219], [-2.004, 2.03, -10.154], [-6.186, 8.384, -8.993], [-2.186, 8.329, -8.934], [-2.032, 4.215, -8.847], [2.075, 8.201, -8.885], [-6.264, 4.222, -8.692], [-0.062, 8.294, -7.46], [-4.117, 4.147, -7.322], [-4.196, 8.346, -7.375], [-0.066, 0.022, -7.317], [0.096, 4.23, -7.434], [-4.173, 2.023, -5.925], [-4.166, 6.263, -5.895], [-4.185, 10.427, -5.893], [0.001, 2.146, -5.917], [0.004, 6.265, -5.909], [2.087, 6.262, -4.428], [-2.087, 2.087, -4.428], [-2.087, 6.262, -4.428], [-2.087, 10.436, -4.428], [-6.262, 6.262, -4.428], [2.087, 8.349, -2.952], [-2.087, 4.174, -2.952], [-2.087, 8.349, -2.952], [-6.262, 4.174, -2.952], [2.087, 4.174, -2.952], [-4.174, 8.349, -1.476], [0.0, 0.0, -1.476], [0.0, 4.174, -1.476], [0.0, 8.349, -1.476], [-4.174, 4.174, -1.476], [-4.174, 10.436, 0.0], [0.0, 2.087, 0.0], [0.0, 6.262, 0.0], [-4.174, 2.087, 0.0], [-4.174, 6.262, 0.0], [-2.087, 6.262, 1.476], [-2.087, 10.436, 1.476], [-6.262, 6.262, 1.476], [2.087, 6.262, 1.476], [-2.087, 2.087, 1.476], [-2.087, 8.349, 2.952], [-6.262, 4.174, 2.952], [2.087, 4.174, 2.952], [2.087, 8.349, 2.952], [-2.087, 4.174, 2.952], [0.0, 4.174, 4.428], [0.0, 8.349, 4.428], [-4.174, 4.174, 4.428], [-4.174, 8.349, 4.428], [0.0, 0.0, 4.428], [-0.032, 6.252, 5.918], [-4.117, 2.087, 5.908], [-4.241, 6.256, 5.878], [-4.142, 10.445, 5.915], [0.016, 2.09, 5.957], [-6.243, 6.221, 7.475], [2.07, 6.187, 7.326], [-2.069, 2.081, 7.448], [-2.182, 6.232, 7.338], [-2.002, 10.569, 7.344], [-2.163, 8.386, 8.764], [-2.342, 4.178, 8.909], [2.295, 8.282, 8.926], [-6.044, 8.336, 8.976], [-6.242, 4.178, 9.124], [0.002, 4.554, 9.897], [-0.009, 7.799, 9.953], [-4.1, 10.352, 10.104], [0.174, 1.441, 10.436], [-4.192, 4.735, 10.282], [-2.843, 6.994, 11.066], [-5.413, 7.799, 11.539], [2.054, 8.53, 11.456], [-6.187, 3.495, 12.094], [-0.428, 6.167, 12.09], [-0.367, 9.591, 12.403], [-5.068, 5.572, 12.265], [-2.102, 3.463, 12.228], [1.034, 4.38, 12.652], [4.005, 7.778, 12.62], [-3.094, 9.257, 12.788], [-7.244, 6.155, 13.027], [2.606, 6.01, 13.245], [-4.431, 4.536, 14.159], [-1.709, 7.599, 13.779], [-1.326, 0.865, 14.075], [-1.868, 5.442, 14.506], [0.531, 7.524, 14.46], [0.356, 10.289, 14.923], [0.789, 4.538, 14.895], [-4.719, 7.506, 14.891], [-2.819, 11.462, 15.131], [-1.621, 3.064, 15.209], [2.525, 6.445, 16.011], [0.291, 2.105, 16.042], [-1.666, 8.494, 15.905], [-3.226, 4.121, 16.523], [-3.395, 6.719, 17.449], [-1.15, 10.852, 17.42], [-6.201, 8.105, 17.312], [-4.063, 12.256, 17.516], [-0.509, 5.561, 17.455], [1.518, 9.235, 17.415], [-3.723, 9.481, 17.379], [-5.742, 5.28, 17.073], [-1.574, 8.43, 18.608], [-4.025, 4.425, 18.994], [2.526, 6.311, 18.705], [0.642, 2.128, 18.722], [0.791, 4.588, 20.0], [2.947, 8.768, 19.986], [-2.027, 6.02, 19.954], [0.115, 10.189, 20.002], [-4.866, 7.366, 20.01], [-2.542, 11.753, 20.002], [0.454, 7.413, 20.001], [-1.62, 3.21, 19.785], [2.472, 6.346, 21.39], [0.41, 2.201, 21.385], [-1.677, 8.453, 21.28], [-3.406, 4.156, 21.553]]}, "structure_relaxed_in_r2scan": {"lattice_angstrom": [[4.174, 8.349, 0.0], [-8.349, 4.174, 0.0], [2.496, -4.972, 38.341]], "species": ["La", "La", "Pd", "Pd", "Pd", "Pd", "Pd", "Pd", "P", "Pd", "Pd", "Pd", "P", "Pd", "La", "La", "In", "Pd", "P", "Pd", "P", "Pd", "Pd", "P", "P", "In", "In", "In", "In", "In", "P", "P", "P", "P", "P", "In", "In", "In", "In", "In", "P", "P", "P", "P", "P", "In", "In", "In", "In", "In", "P", "P", "P", "P", "P", "In", "In", "In", "In", "In", "P", "P", "P", "P", "P", "In", "In", "In", "In", "In", "P", "P", "P", "P", "P", "In", "In", "In", "In", "In", "P", "P", "P", "P", "P", "In", "In", "In", "In", "In", "P", "P", "P", "P", "P", "In", "In", "La", "In", "Pd", "In", "Pd", "Pd", "Pd", "Pd", "In", "P", "La", "P", "P", "Pd", "Pd", "Pd", "Pd", "P", "Pd", "Pd", "Pd", "Pd", "Pd", "La", "La", "P", "Pd", "Pd", "Pd", "Pd", "Pd", "Pd", "Pd", "Pd", "La", "La", "Pd", "Pd", "Pd", "Pd", "Pd", "Pd", "Pd", "Pd", "Pd", "Pd", "La", "La", "Pd", "Pd", "Pd", "Pd", "Pd", "Pd"], "cartesian_positions_angstrom": [[-3.063, 10.579, -15.976], [-5.02, 6.069, -15.899], [-2.36, 4.657, -15.776], [2.469, 7.567, -15.806], [0.354, 3.226, -15.686], [-0.454, 8.922, -15.556], [-2.112, 1.93, -15.699], [0.13, 6.078, -15.541], [1.822, 4.663, -14.636], [0.053, 0.907, -14.318], [-4.251, 3.013, -14.193], [-2.045, 6.985, -14.217], [-6.259, 4.224, -13.576], [-4.595, 9.042, -13.246], [1.46, 8.577, -13.239], [-1.393, 4.021, -13.187], [-1.86, 9.431, -13.049], [-6.306, 6.785, -13.12], [-3.893, 6.908, -12.89], [1.207, 5.719, -12.715], [-0.704, 6.853, -12.118], [-3.795, 11.531, -12.251], [-4.543, 4.907, -12.018], [-0.11, 1.505, -11.905], [-4.101, 2.553, -11.708], [2.669, 6.252, -10.575], [-2.512, 6.242, -10.412], [-6.353, 6.185, -10.363], [-2.245, 10.568, -10.252], [-2.053, 2.015, -10.153], [-6.197, 8.374, -9.004], [-2.174, 8.343, -8.912], [-2.046, 4.205, -8.856], [2.066, 8.2, -8.865], [-6.276, 4.225, -8.706], [-0.059, 8.298, -7.445], [-4.131, 4.149, -7.336], [-4.204, 8.341, -7.384], [-0.066, 0.024, -7.319], [0.091, 4.227, -7.448], [-4.174, 2.034, -5.918], [-4.167, 6.261, -5.893], [-4.187, 10.426, -5.891], [-0.001, 2.147, -5.914], [0.002, 6.26, -5.905], [2.087, 6.262, -4.428], [-2.087, 2.087, -4.428], [-2.087, 6.262, -4.428], [-2.087, 10.436, -4.428], [-6.262, 6.262, -4.428], [2.087, 8.349, -2.952], [-2.087, 4.174, -2.952], [-2.087, 8.349, -2.952], [-6.262, 4.174, -2.952], [2.087, 4.174, -2.952], [-4.174, 8.349, -1.476], [0.0, 0.0, -1.476], [0.0, 4.174, -1.476], [0.0, 8.349, -1.476], [-4.174, 4.174, -1.476], [-4.174, 10.436, 0.0], [0.0, 2.087, 0.0], [0.0, 6.262, 0.0], [-4.174, 2.087, 0.0], [-4.174, 6.262, 0.0], [-2.087, 6.262, 1.476], [-2.087, 10.436, 1.476], [-6.262, 6.262, 1.476], [2.087, 6.262, 1.476], [-2.087, 2.087, 1.476], [-2.087, 8.349, 2.952], [-6.262, 4.174, 2.952], [2.087, 4.174, 2.952], [2.087, 8.349, 2.952], [-2.087, 4.174, 2.952], [0.0, 4.174, 4.428], [0.0, 8.349, 4.428], [-4.174, 4.174, 4.428], [-4.174, 8.349, 4.428], [0.0, 0.0, 4.428], [-0.034, 6.254, 5.912], [-4.122, 2.084, 5.9], [-4.231, 6.257, 5.874], [-4.149, 10.442, 5.89], [0.016, 2.09, 5.944], [-6.237, 6.224, 7.464], [2.078, 6.167, 7.326], [-2.072, 2.073, 7.451], [-2.177, 6.226, 7.348], [-2.016, 10.574, 7.331], [-2.162, 8.383, 8.778], [-2.36, 4.172, 8.897], [2.293, 8.252, 8.906], [-6.018, 8.325, 8.985], [-6.276, 4.185, 9.08], [0.008, 4.584, 9.882], [-0.018, 7.8, 9.962], [-4.083, 10.363, 10.112], [0.167, 1.472, 10.387], [-4.223, 4.757, 10.245], [-2.838, 6.962, 11.096], [-5.386, 7.752, 11.534], [2.063, 8.546, 11.403], [-6.171, 3.462, 12.195], [-0.438, 6.117, 12.087], [-0.343, 9.585, 12.44], [-5.069, 5.528, 12.264], [-2.132, 3.517, 12.233], [1.111, 4.377, 12.682], [4.009, 7.876, 12.628], [-3.1, 9.207, 12.776], [-7.256, 6.103, 12.971], [2.62, 6.066, 13.223], [-4.458, 4.596, 14.226], [-1.67, 7.603, 13.802], [-1.386, 1.029, 13.989], [-1.879, 5.434, 14.474], [0.555, 7.534, 14.417], [0.341, 10.329, 14.952], [0.75, 4.543, 14.9], [-4.753, 7.535, 14.877], [-2.858, 11.437, 15.134], [-1.607, 3.089, 15.229], [2.501, 6.442, 16.025], [0.265, 2.085, 16.044], [-1.665, 8.483, 15.915], [-3.184, 4.131, 16.555], [-3.411, 6.731, 17.46], [-1.126, 10.84, 17.401], [-6.188, 8.083, 17.318], [-4.052, 12.246, 17.523], [-0.497, 5.534, 17.506], [1.525, 9.226, 17.418], [-3.72, 9.485, 17.36], [-5.732, 5.266, 17.042], [-1.594, 8.443, 18.623], [-4.037, 4.406, 19.0], [2.562, 6.292, 18.734], [0.637, 2.129, 18.719], [0.808, 4.578, 20.02], [2.951, 8.768, 19.98], [-2.064, 6.029, 19.95], [0.124, 10.184, 19.998], [-4.827, 7.469, 20.037], [-2.578, 11.694, 20.021], [0.456, 7.401, 19.95], [-1.609, 3.218, 19.83], [2.412, 6.389, 21.437], [0.46, 2.165, 21.382], [-1.606, 8.437, 21.311], [-3.441, 4.186, 21.561]]}}], "notes_on_the_results": {"notes": ["in cell 1 the two interfaces together are rich in the semiconductor's anions, as the search could choose among a face's endings and add atoms; a real contact with fewer to draw on could have another barrier", "in its cell the two crystals have mixed, so the interface isn't abrupt: the barrier there is that of the mixed layer found, and not of the contact's own crystal and face, and the interface energy includes the heat of that reaction, as far as this thin cell and short search let it go", "the search could add or remove atoms at the chemical potentials given, as if from a reservoir, and the interface energy includes what that gained; had the two crystals been their only source, with pure elements left over, the same cells would give 0.00 J/m², or less if those elements reacted in turn"]}, "run_times": ["structure search with the learned potential PET-MAD (151 atoms): 741 s on 16 vCPUs (Intel Xeon).", "r²SCAN relaxation in our DFT code (151 atoms): 206 s on 16 vCPUs (AMD EPYC).", "r²SCAN single point in our DFT code (151 atoms): 374 s on 60 vCPUs (AMD EPYC)."]}